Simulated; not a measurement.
{"formula": "Rb6MgS4", "space_group": "P6_3mc", "property": "effective masses", "method": {"name": "r²SCAN+rVV10 without spin–orbit coupling or phonons, as the bare bands' conductivity masses, averaged over each edge's carriers at 300 K", "program": "The DFT code and BoltzTraP2 26.3.1", "known_error": "In our tests against HSE06 with spin–orbit coupling, r²SCAN's mean masses were 8% off for the electrons of 12 semiconductors and 13% off for the holes of nine, which were mostly too light."}, "notes": ["A carrier's mass is the harmonic mean over directions.", "The distance to the next band is the least at one k-point, among the states within 0.1 eV of the edge.", "A density-of-states mass gives the effective density of states at 300 K, and can lie under the conductivity mass where a band isn't parabolic.", "The remaining notes are on the crystal's structure and ground state.", "The gap in r²SCAN+rVV10 is typically 20 to 30% too narrow, by our tests."], "values": {"electron_mass_mₑ": 0.47, "electron_masses_by_direction_mₑ": {"in the ab plane": 0.46, "along c": 0.49}, "electron_density_of_states_mass_mₑ": 0.45, "effective_density_of_conduction_states_at_300_K_per_cm3": 7.6e+18, "conduction_bottom_at": "Γ", "distance_to_the_next_conduction_band_eV": 1.13, "hole_mass_mₑ": 2.4, "hole_masses_by_direction_mₑ": {"in the ab plane": 2.2, "along c": 3.0}, "hole_density_of_states_mass_mₑ": 2.2, "effective_density_of_valence_states_at_300_K_per_cm3": 8e+19, "valence_top_at": "Γ", "distance_to_the_next_valence_band_eV": 0.07}, "structure": {"cell": {"a": 10.242, "c": 7.921}, "sites": [["Rb", "6c", 0.1465, 0.8535, 0], ["Rb", "6c", 0.4709, 0.5291, 0.3157], ["Mg", "2b", "1/3", "2/3", 0.7029], ["S", "2b", "1/3", "2/3", 0.0181], ["S", "6c", 0.1989, 0.8011, 0.6056]], "relaxed_in": "r²SCAN+rVV10", "starting_structure": "a calculated one from the Alexandria database"}, "ground_state": {"method": "r²SCAN+rVV10", "program": "dft", "energy_above_hull_meV_per_atom": 0, "magnetic_order": "none"}, "run_times": {"this_property": ["r²SCAN+rVV10 single point with band energies, 5 runs (22 atoms, 3×3×3 k-mesh): from 10 s (bands at 16 k-points) to 66 s (bands at 320 k-points) on 16 vCPUs (AMD EPYC), summing to 3.0 min.", "BoltzTraP2, band interpolation and Boltzmann transport (22 atoms, 13 bands, 81 irreducible k-points): 5 s on 4 vCPUs (AMD EPYC).", "Together these used 48 vCPU-minutes."]}}